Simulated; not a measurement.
{"formula": "YNiSb", "space_group": "F-43m", "property": "large polarons", "method": {"name": "r²SCAN, by Fröhlich's model and Feynman's solution of it, from the band masses, the Born charges and the vibrations at Γ", "program": "dft", "known_error": "In our tests on six simple semiconductors and halides, the electrons' coupling lay within 20% of the value that follows from measurements in five (listed by Devreese, arXiv:cond-mat/0004497) and was half of it in CuCl (whose measured phonon we took from memory), and holes, edges of d or f bands and compounds of Pb, Bi or Po weren't tested."}, "notes": ["Spin–orbit coupling is left out. Where an edge is made of the levels of Sb, other than s levels, it can change that carrier's mass severalfold, and the other values change with the mass.", "Masses are in electron masses, at the polar phonons' energy from each band edge, and α is the Fröhlich coupling. The model leaves out short-range forces, which can trap a carrier whatever its α."], "caution": "Some of these results are doubtful; see the notes after them.", "structure": {"cell": {"a": 6.33}, "sites": [["Y", "4a", 0, 0, 0], ["Ni", "4c", 0.25, 0.25, 0.25], ["Sb", "4b", 0.5, 0.5, 0.5]], "relaxed_in": "r²SCAN", "starting_structure": "a measured one from the Crystallography Open Database"}, "values": {"electron_frohlich_coupling": 0.213, "electron_polaron_binding_meV": 5.3, "electron_polaron_mass_m_e": 0.74, "hole_frohlich_coupling": 0.125, "hole_polaron_binding_meV": 3.1, "hole_polaron_mass_m_e": 0.32, "mean_longitudinal_polar_phonon_meV": 25}, "ground_state": {"method": "r²SCAN", "program": "dft", "energy_above_hull_meV_per_atom": 0, "magnetic_order": "none"}, "notes_on_the_results": {"notes": ["ε∞ is 16.68 and ε₀ is 19.7, and 1/ε∞ − 1/ε₀, as a mean over directions, is 0.00912. The longitudinal polar modes that screen most lie between 21 and 26 meV.", "Electrons, at X: the conductivity mass is 0.71, and α uses ⟨√m⟩² = 1.0. Summed over the polar modes, α is 0.21, and with a mean phonon of 25 meV the length √(ħ/2mω) is 12.3 Å. The polaron is bound by 5.3 meV, and its mass is 0.74. With the band's anisotropy, the coupling adds to the polaron's mass, to first order, as α = 0.28 would in a round band. By direction and band, the masses run from about 0.52 to 11 or more, so one mass stands for them only roughly.", "Holes, at Γ: the conductivity mass is 0.32, and α uses ⟨√m⟩² = 0.35, over 3 bands. Summed over the polar modes, α is 0.13, and with a mean phonon of 25 meV the length √(ħ/2mω) is 20.9 Å. The polaron is bound by 3.1 meV, and its mass is 0.32. By direction and band, the masses run from about 0.10 to 1.6 or more, so one mass stands for them only roughly.", "Each band within 0.12 eV of an edge is calculated out to 0.4 Å⁻¹ from it, and interpolated smoothly between the calculated directions. The conductivity mass is from the carriers' mean squared speed in those bands, by Boltzmann's weights. Their kT is set to two fifths of the phonons' energy, so that a parabolic band's current would be carried at that energy.", "For the coupling and the range of masses, a band is taken as a parabola in each direction, which understates α and the polaron's mass where it flattens further out. Where it doesn't reach the phonons' energy, the parabola is fitted where it comes nearest to that, and is rough. In the coupling, a split-off band counts by its Boltzmann factor at 300 K, or is left out if it's over 0.04 eV away and flat in some direction. A polaron's mass is the conductivity mass times the factor that Feynman's whole solution gives for the ellipsoid that best fits its band.", "With so narrow a calculated gap, ε∞ and a light band's mass can be far off, and the polarons' values with them.", "The remaining notes are on the crystal's structure and ground state.", "Without spin–orbit coupling, a narrow gap in r²SCAN of a compound of Sb, Te, Hg or Tl can be too wide as well as too narrow."]}, "run_times": {"this_property": ["r²SCAN DFPT Γ-point phonons, permittivity and Born charges with their ground state (3 atoms, 7×7×7 k-mesh, 7×7×7 k-mesh for the density and further k-points of its own for the field's response): 22 s on 4 vCPUs (AMD EPYC).", "r²SCAN single point with band energies, 3 runs (3 atoms, 7×7×7 k-mesh): from 6 s (bands at 56 k-points) to 15 s (bands at 169 k-points) on 4 vCPUs, summing to 27 s.", "Together these used 3.3 vCPU-minutes."]}}